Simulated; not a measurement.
{"property": "the formation energy and dipole of a step, from a vicinal face", "crystal": "bcc W", "terrace": "(110)", "step": "the step along [1-11]", "vicinal_face": "(6 5 -1)", "PBEsol_sizes_ang": {"terraces' width": 14.17, "step's period": 2.73, "step's height": 2.23}, "series": ["The step along [1-11] on W(110), by the terraces' width", "The step along [1-11] between (110) terraces, on the (6 5 -1) faces of bcc crystals, by the crystal"], "method": "Plane-wave PAW DFT in VASP 6.6.1, in r²SCAN+rVV10, PBEsol, RPBE and LDA, with the dataset W_sv (made for PBE), a cutoff of 400 eV and 0.3 eV of first-order Methfessel–Paxton smearing, from which the energies are extrapolated to none. In rVV10, b is 11.95. PBEsol relaxed the atoms, keeping their symmetry, until no force passed 0.007 eV/Å, with rough real-space projectors and 20 k-points in the whole zone. Each method's energy is a single point on that structure, stretched to the method's own bulk lattice, on 96 k-points in PBEsol and as dense a mesh in the others. Each slab's energy includes a small correction for the truncation of its Ewald sum. The runs have no spin. There is no spin–orbit, zero-point or thermal term. No reconstruction was tried, though some real faces and edges have one.", "definitions": "A vicinal face is a regular staircase of terraces and steps, each one layer high. The step's energy is the face's energy less that of its terraces, for each period or length of step, so it includes the steps' interaction at this spacing. The terraces' part is read from a straight line through the energies of relaxed flat slabs of 4 to 12 layers, whose single points have 1505 k-points, at as many W atoms for the area projected on the terrace. That fit, and the mean that gives the terrace's work function, weight the thicker slabs more. The dipole is the fall in the work function from the flat terrace's, times the face's area for each period of step and the vacuum's permittivity, and is positive with its positive end outward. Each slab was cut from the bulk crystal with a centre of inversion, so that its two faces are alike, and no atom is held. Lengths are in Å, and atoms are listed from the outermost in. Neighbours are those within 3.28 Å as cut. An atom's move and the mean change in its distances to them are from the slab as cut. Its d centre is the mean energy of its filled d states, relative to the Fermi level.", "known_errors": "This method missed our check against 13 measured step energies, some of which are free energies at high temperature. r²SCAN+rVV10's median error was 17% (PBEsol 11%, LDA 14%, RPBE 41%), within our mark of 20%, but only 61% of clearly different pairs came in the right order, where we asked for 80%. Its eight values on Cu, Ag, Pt and Pb were all within 20%, and two on TiN(100) within 31%. On Nb(110) it was five times the measured value, whose surface probably held oxygen. Its dipoles were 28% under the measured one on Cu(111), and 76% under on Pt(111). In PBEsol tests, steps' energies on Cu(111), Cu(100), Ru(0001), Mo(110) and Ir(111) stayed within ±1.5% in slabs 16 to 24 Å thick. Al's were up to 17% higher at 18 Å than at 24 Å with a denser k-mesh and wider smearing, and their dipoles were up to 3.5 times as large, or of the other sign. From 24 to 36 Å, four of Al's then stayed within ±3%, though their dipoles still moved by 10 to 28%. One on Ir(110) varied by ±9% from 18 to 30 Å, one on Pb(100) by ±10% from 18 to 24 Å, and one on Pb(111) by ±13% from 18 to 36 Å. On wide terraces of Cu and Ag, a k-mesh 1.7 times as dense each way moved them by 1 to 3%. Relaxing in each method moved those on Cu, Ru, Mo and TiN(100) by at most 0.5%. None of 13 steps found a lower structure when shaken in a cell twice as long.", "step_energy_meV_per_period": {"r²SCAN+rVV10": 603, "PBEsol": 572, "RPBE": 498, "LDA": 575}, "step_energy_meV_per_ang": {"r²SCAN+rVV10": 219.7, "PBEsol": 209.1, "RPBE": 179.7, "LDA": 211.4}, "agreement": "The methods agree on its sign, and their range is 19% of their mean.", "changes_in_PBEsol's_energy_per_period_in_numerical_checks": {"a slab about 13 Å thick in place of 18": "-9 meV (2%)", "a k-mesh about 1.25 times as coarse each way": "-8 meV (1%)", "the two flat slabs of the nearest thicknesses in place of the line through all": "-3 meV (1%)"}, "trial_with_spin": "In r²SCAN+rVV10, on the relaxation's k-mesh and begun with 1 μB on each transition-metal atom, the thinner slab kept no moment over 0.05 μB.", "vicinal_face's_surface_energy_J_per_m2": {"r²SCAN+rVV10": 4.063, "PBEsol": 3.764, "RPBE": 3.261, "LDA": 3.824}, "vicinal_face's_work_function_eV": {"r²SCAN+rVV10": 4.8, "PBEsol": 4.75, "RPBE": 4.52, "LDA": 4.92}, "step_dipole_debye_per_period": {"r²SCAN+rVV10": 0.176, "PBEsol": 0.152, "RPBE": 0.152, "LDA": 0.143}, "change_in_PBEsol's_dipole_on_the_thinner_slab": "+0.007 debye (4%)", "in_PBEsol": {"missing_neighbours_per_period_beyond_the_terraces'": 2.0, "estimate_from_the_terrace's_energy_and_square_roots_of_neighbour_counts_meV_per_period": 873, "fall_in_the_step's_energy_by_relaxation_meV_per_period": 224, "slab": {"face": "(6 5 -1)", "atoms": {"W": 44}, "thickness_in_the_terrace's_layers": 8.0, "cell_ang": [[2.734, 0.0, 0.0], [0.911, 14.35, 0.0], [0.0, 0.0, 29.2]], "upper_face's_atoms_that_lack_neighbours": ["W at 3.27 11.57 23.04; 8 neighbours; moved by +0.08 -0.12 -0.18; bonds -2.6%; d centre -2.25 eV", "W at 2.33 9.10 22.72; 10 neighbours; moved by +0.05 -0.05 -0.10; bonds -1.6%; d centre -2.50 eV", "W at 1.35 6.60 22.34; 10 neighbours; moved by -0.01 +0.00 -0.08; bonds -1.2%; d centre -2.44 eV", "W at 0.46 4.08 21.95; 10 neighbours; moved by +0.00 +0.03 -0.07; bonds -0.9%; d centre -2.42 eV", "W at 2.28 1.53 21.56; 10 neighbours; moved by +0.00 +0.03 -0.06; bonds -1.0%; d centre -2.41 eV", "W at 2.26 13.34 21.27; 12 neighbours; moved by -0.02 +0.03 +0.06; bonds -0.1%; d centre -2.63 eV"]}}, "terrace's_surface_energy_J_per_m2": {"r²SCAN+rVV10": 3.865, "PBEsol": 3.574, "RPBE": 3.1, "LDA": 3.631}, "terrace's_work_function_eV": {"r²SCAN+rVV10": 4.97, "PBEsol": 4.9, "RPBE": 4.66, "LDA": 5.06}, "bulk_lattices_ang": {"r²SCAN+rVV10": {"a": 3.168}, "PBEsol": {"a": 3.156}, "RPBE": {"a": 3.198}, "LDA": {"a": 3.142}}, "run_times": ["r²SCAN+rVV10 fit of a bulk lattice, in VASP (1 atoms): 93 s on 16 vCPUs (AMD EPYC).", "PBEsol fit of a bulk lattice, in VASP (1 atoms): 35 s on 16 vCPUs (AMD EPYC).", "RPBE fit of a bulk lattice, in VASP (1 atoms): 32 s on 16 vCPUs (AMD EPYC).", "LDA fit of a bulk lattice, in VASP (1 atoms): 31 s on 16 vCPUs (AMD EPYC).", "PBEsol relaxation of a slab, in VASP, 2 runs (32 to 44 atoms): 550 to 1,116 s each on 32 vCPUs (AMD EPYC).", "r²SCAN+rVV10 single point of a slab, in VASP, 2 runs (32 to 44 atoms): 479 to 3,921 s each on 32 vCPUs (AMD EPYC).", "PBEsol relaxation of a slab, in VASP, 9 runs (4 to 12 atoms): 113 to 1,343 s each on 16 vCPUs (AMD EPYC, Intel Xeon).", "r²SCAN+rVV10 single point of a slab, in VASP, 9 runs (4 to 12 atoms): 396 to 3,182 s each on 16 vCPUs (AMD EPYC, Intel Xeon).", "PBEsol single point of a slab, in VASP, 3 runs (32 to 44 atoms): 1,208 to 2,196 s each on 32 vCPUs (AMD EPYC).", "PBEsol single point of a slab, in VASP, 9 runs (4 to 12 atoms): 134 to 1,195 s each on 16 vCPUs (AMD EPYC, Intel Xeon).", "RPBE single point of a slab, in VASP (44 atoms): 2,761 s on 32 vCPUs (AMD EPYC).", "RPBE single point of a slab, in VASP, 9 runs (4 to 12 atoms): 177 to 1,375 s each on 16 vCPUs (AMD EPYC, Intel Xeon).", "LDA single point of a slab, in VASP (44 atoms): 1,849 s on 32 vCPUs (Intel Xeon).", "LDA single point of a slab, in VASP, 9 runs (4 to 12 atoms): 132 to 1,572 s each on 16 vCPUs (AMD EPYC)."]}